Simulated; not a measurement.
{"formula": "Pd9PtIn2", "space_group": "P4/mmm", "property": "optical response and colour of a metal", "method": {"name": "r²SCAN", "program": "dft", "known_error": "In our tests on 21 metals, its reflectance near 633 nm missed the measured one by 4 percentage points in the median, but by 19 to 28 in copper, TiN and AuAl₂, and in an earlier test by 38 in VN."}, "notes": ["The spectrum is that of independent particles, without local fields or spin–orbit coupling. The free electrons' damping isn't calculated, but taken as 0.1 eV. The transitions between bands are smeared by 0.1 eV, and their lifetimes, which would smooth peaks and dips, are left out.", "A reflectance is a flat surface's at normal incidence, and the colour is that of its mirror reflection in daylight. They and ε are means over polarisations. The film is free-standing and has that mean ε, and the sunlight is AM1.5G. The sphere is far smaller than the wavelength, and a value for a range is a mean over photon energy.", "The lowest plasmon is taken as the first energy at which ε₁ rises through zero with an ε₂ under 2, or under 5 if that zero is sharp."], "values": {"unscreened_plasma_energy_of_free_electrons_eV": 3.87, "least_unscreened_plasma_energy_over_polarisations_eV": 3.18, "polarisation_of_plasmon_and_onset": "across c", "lowest_plasmon_eV": null, "interband_onset_eV": null, "reflectance_percent": {"450 nm": 60, "550 nm": 62, "633 nm": 66, "650 nm": 67}, "permittivity_at_633_nm": {"ε1": -10, "ε2": 17}, "interband_ε2": {"0.5 eV": 116, "0.75 eV": 75, "1 eV": 61, "1.25 eV": 38, "1.5 eV": 28, "2 eV": 17, "3 eV": 10, "5 eV": 6.0}, "plasmonic_quality_−ε1/ε2_at_633_nm": 0.6, "colour_CIELAB": {"L*": 83, "a*": 1, "b*": 3, "C*": 3}, "sunlight_absorbed_by_an_opaque_piece_percent": 31, "daylight_through_a_10_nm_film_percent": 25, "width_of_hyperbolic_range_eV": 0.0, "absorption_of_a_small_sphere_in_water_um2_per_um3": {"400 to 700 nm": 18, "700 to 1350 nm": 3.5}, "mean_interband_ε2_from_800_to_2500_nm": 59}, "structure": {"cell": {"a": 3.966, "c": 11.909}, "sites": [["Pd", "1a", 0, 0, 0], ["Pd", "2e", 0, 0.5, 0.5], ["Pd", "2g", 0, 0, 0.3307], ["Pd", "4i", 0, 0.5, 0.1637], ["Pt", "1c", 0.5, 0.5, 0], ["In", "2h", 0.5, 0.5, 0.3312]], "relaxed_in": "r²SCAN", "starting_structure": "a calculated one from the Alexandria database"}, "ground_state": {"method": "r²SCAN", "program": "dft", "energy_above_hull_meV_per_atom": 21, "magnetic_order": "none"}, "notes_on_the_results": {"notes": ["The free electrons' plasma energy is 3.87 eV (4.2 across c and 3.2 along c). The plasmon is given for light polarised across c, where the crystal conducts best. That polarisation's ε₁ first rises through zero at 6.80 eV, but with an ε₂ of 3.3 that is too damped to count as a plasmon. With such a loss a zero counts only if its width is under a fifth of its energy, and this one's width is more than that energy. That polarisation has no plasmon up to 24 eV.", "For light polarised across c, the ε₂ of the transitions between bands is already over 1 at 0.3 eV, the lowest energy that is looked at, so no onset is given.", "At 633 nm, depending on the polarisation, it reflects 67% across c and 64% along c, a contrast of 3 points.", "The absorption of a small sphere of it in water has no strong, clear peak between 0.5 and 5 eV, but rises to 82 μm² per μm³ by 5 eV. The sphere's plasmon needs ε₁ near −3.5 and a small ε₂.", "From 6.81 eV to 7.27 eV, ε₁ is negative for one polarisation and positive for another. But to count as hyperbolic it has to be larger in size than ε₂ in both, and no such range is 0.05 eV wide. Within that stretch it comes nearest at 7.13 eV, where ε is 0.10 + 3.3i across c and −0.11 + 3.2i along c."]}, "run_times": {"this_property": ["r²SCAN single point with independent-particle optics (12 atoms, 324 k-points, 162-point k-mesh for the optics, 211 bands, k·p interpolation between the k-points): 5.0 min on 4 vCPUs (AMD EPYC)."]}}